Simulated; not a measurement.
{"formula": "Bi2ZnF8", "space_group": "C2/m", "property": "orbital make-up of the electronic states", "method": {"name": "r²SCAN, with Löwdin's projections of the states", "program": "our DFT code", "known_error": "In our tests on 61 crystals, our DFT code and VASP agreed within 0.05 eV on a centre and 1 point on a share nine times in ten, but another choice of orbitals often changes a share by 10 to 60% of itself, and typically moves a centre by 0.1 eV, or by 0.3 for an early metal's d and 0.7 for a metal's p."}, "notes": ["Our DFT code projects the states on free atoms' orbitals, made orthogonal by Löwdin's method, and our own script averages over energy, so counts and shares are approximate.", "A shell's centre is the mean energy of the middle 80% of its filled states, over all its element's atoms, and its marks are the means around their 10% and 90% points. Its count includes its share of the bonds, so a formally empty shell has one too.", "What a shell has below the lowest energy that is counted, as in the 2s bands of N, O and F, is left out, so its count can be short.", "In our tests against measurement (in arXiv:1505.05245 and arXiv:2007.11150), r²SCAN put the d states of Zn and Cd 1.6 to 3.2 eV too high.", "Energies are from the valence-band top, and states are counted down to −12 eV, or −17 for Bi 6s and Zn 3d. A shell may have gaps between its marks, so its centre is a mean and needn't be a level. Weight in a distant band can pull a mark far out, and the centre too.", "The shares of the highest filled and the lowest empty state are means over any states that are degenerate with them. Those within 0.3 eV can differ, since a flatter band nearby can outweigh that state.", "The rest of the states lies in shells that aren't named, such as most elements' outer s, or in no orbital, as between the atoms. Most metals' empty p shells aren't projected on, so their neighbours' counts and shares take in part of that weight.", "These states are calculated without spin–orbit coupling, which would split Bi 6p.", "The remaining notes are on the crystal's structure and ground state.", "Without spin–orbit coupling, the gap in r²SCAN of a compound of Pb, Bi or Po can be far wider than the real one, as it is in PbTe and Bi₂Te₃.", "With spin–orbit coupling a gap in r²SCAN is usually too narrow, so it needn't be nearer the real one than the gap without."], "structure": {"cell": {"a": 9.821, "b": 7.3, "c": 4.714, "beta": 109.96}, "sites": [["Bi", "4i", 0.3223, 0, 0.6485], ["Zn", "2a", 0, 0, 0], ["F", "4i", 0.1286, 0, 0.7573], ["F", "4i", 0.4107, 0, 0.1607], ["F", "8j", 0.1421, 0.1887, 0.2618]], "relaxed_in": "r²SCAN", "starting_structure": "a calculated one from the Alexandria database"}, "values": {"filled_shells": {"Bi 6s": {"electrons_per_atom": 1.9, "centre_eV": -7.15, "lower_mark_eV": -9.3, "upper_mark_eV": -0.5}, "Bi 6p": {"electrons_per_atom": 0.9, "centre_eV": -4.05, "lower_mark_eV": -5.2, "upper_mark_eV": -2.0}, "Zn 3d": {"electrons_per_atom": 9.9, "centre_eV": -3.1, "lower_mark_eV": -4.7, "upper_mark_eV": -1.1}, "F 2p": {"electrons_per_atom": 5.7, "centre_eV": -2.8, "lower_mark_eV": -4.8, "upper_mark_eV": -1.3}}, "shares_within_0.3_eV_of_the_valence_band_top_percent": {"F 2p": 62, "Bi 6s": 18, "Zn 3d": 15, "Bi 6p": 3, "the rest": 1}, "shares_within_0.3_eV_of_the_conduction_band_bottom_percent": {"Bi 6p": 73, "F 2p": 11, "Bi 6s": 1, "the rest": 15}, "shares_of_the_highest_filled_state_percent": {"F 2p": 63, "Bi 6s": 20, "Zn 3d": 13, "Bi 6p": 3, "the rest": 1}, "shares_of_the_lowest_empty_state_percent": {"Bi 6p": 77, "F 2p": 9, "the rest": 14}}, "ground_state": {"method": "r²SCAN", "program": "our DFT code", "energy_above_hull_meV_per_atom": 25, "magnetic_order": "none"}, "run_times": {"this_property": ["Our DFT code, r²SCAN single point with density of states (11 atoms, 150 k-points, 1,300-point k-mesh for the density of states): 17 s on 16 vCPUs (AMD EPYC)."]}}